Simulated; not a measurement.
{"step": "H2* → 2 H*", "face": "Mo(110)", "about": "Part of a network of reactions for the thermal atomic layer deposition of Mo on itself. The slab was cut from the crystal at rev-vdW-DF2's lattice (a = 3.149 Å), and is 6.7 Å thick, with its lowest 50% of atoms held. In rev-vdW-DF2's tests of this slab with Cl, CO and an adatom, a finer k-mesh than the energies' moved an energy of adsorption by up to 0.03 eV (1.5%), a wider cell (where the site was the same) by 0.02 eV (0.8%), and more held layers by 0.02 eV (0.9%), where the percentages are of those energies' mean size. ", "method": "Plane-wave PAW DFT in our DFT code. rev-vdW-DF2 made the structures and vibrations, from starts that learned potentials proposed, and r²SCAN+rVV10, optB88-vdW and RPBE are single points on those structures. optB88-vdW is close kin to rev-vdW-DF2, so their agreement shows little, and RPBE has no dispersion, so it binds large fragments too weakly. A star marks what is adsorbed. Each fragment is alone in its cell on a clean face, where a film that grows is crowded and rough. Energies are electronic, with no zero-point energy unless they say so. The slab is Mo64, with its lowest 32 atoms held, in a cell of 1.12 nm² by 22.5 Å, with a dipole correction. Its k-mesh is 2×2 shifted for structures and 3×3 for energies, which are extrapolated from a Gaussian smearing of 0.2 eV. Each energy had a search for lower electronic states. rev-vdW-DF2's also tested for a magnet, and the other methods have spin only where it found one. Wavenumbers are with the slab held still, so by the reduced mass the stretch of a bond to one of its atoms is too low, by up to about half where that atom is much the lighter. Reactants and products are each at their lowest found, and apart, from runs that aren't among those timed here. For a metal complex that any cycle doses, a whole silane, H2, O2, O3 and N2O, that is only among the forms in which it lands from the gas. Free molecules and solids were relaxed in rev-vdW-DF2 too, in cells and meshes of their own, and each method has one cutoff for them and the slab. Atoms count as bonded within 1.22 times the sum of their covalent radii plus 0.1 Å, and hollows of different stacking aren't told apart.", "search": "The learned potential PET-MAD began 18 scans and 40 guesses with the bonds half made, and refined the lowest, which it also tried at 24 other places. Another learned potential climbed from 32 copies of the lowest tops. DFT tried 2 of the lowest paths, and a lower one may exist. Moves between sites and conformers are taken to be faster than the step. One calculator jumped between all these structures, which is the likely cause of any warning on its trajectory's energy.", "known_errors": ["Against 15 barriers of small molecules on Ru, Rh, Ir and NiAl, derived from measurements (three are those of functionals that match molecular beams, one of them RPBE), the mean absolute error was 0.41 eV (46% of the mean size) in rev-vdW-DF2, 0.50 (55%) in r²SCAN+rVV10, 0.35 (39%) in optB88-vdW and 0.16 (18%) in RPBE. On average rev-vdW-DF2 put the 7 from the gas 0.56 eV (77%) too low, the 5 splittings on the surface 0.29 eV (31%) too low and the 3 recombinations 0.28 eV (22%) too high. In rev-vdW-DF2, 29 differences between them of over 0.2 eV (0.87 on average) were 58% off, and 86% had the right sign. So rev-vdW-DF2 missed our pass mark (0.2 eV and 25%, with differences under 50% off and 85% right in sign). RPBE met it. Trends between faces are barely tested. No measured case had a halogen, a precursor or a large ligand, or was on Mo or a silicide.", "A random 162 steps were searched again on PET-MAD alone, about three times as hard and from another seed. In rev-vdW-DF2 its top was over 0.1 eV lower (about 14% of a typical barrier) in 24, and that much higher in 11. Only 10 of the lower ones were converged saddles that lead to the products, and those were at most 0.5 eV lower.", "As a test of the program alone, VASP made r²SCAN+rVV10 single points on the same structures for 1099 steps of smaller fragments without spin. Its barriers differed from our DFT code's by a mean 0.004 eV (0.6% of their mean size), and by at most 0.03."], "outcome": "The top is a saddle that was converged on DFT's forces, with a negative curvature along its mode. DFT relaxations from its two sides gave the structures before and after it. Those could stop at 0.05 eV/Å, so either may be a shelf and no true minimum.", "top_above_the_reactants_eV": {"rev-vdW-DF2": 0.07, "r²SCAN+rVV10": 0.05, "optB88-vdW": 0.09, "RPBE": 0.07, "range": "0.04 eV, of values near zero (0.04 eV without RPBE)"}, "top_above_the_free_molecule_eV": {"rev-vdW-DF2": -0.33, "r²SCAN+rVV10": -0.45, "optB88-vdW": -0.27, "RPBE": -0.14, "range": "0.31 eV, 104% of their mean size (0.18 eV without RPBE)", "signs": "agree"}, "reaction_energy_eV": {"rev-vdW-DF2": -1.01, "r²SCAN+rVV10": -1.13, "optB88-vdW": -0.99, "RPBE": -0.95, "range": "0.18 eV, 18% of their mean size (0.14 eV without RPBE)", "signs": "agree"}, "rates": {"about": "By transition-state theory, at kT/h over the highest in free energy of the top and the two sides, with no tunnelling, diffusion or count of equivalent paths. Where two fragments meet, a constant is per site, and is to be multiplied by both coverages. The adsorbate's atoms vibrate harmonically on a rigid slab, with imaginary modes and those under 50 cm⁻¹ raised to that, which understates the entropy of what is loosely bound.", "°C": [200, 300, 400], "forward": {"rev-vdW-DF2_zero_point_change_to_the_top_eV": -0.08, "rev-vdW-DF2_prefactor_over_the_top_at_300_°C_per_s": "6.7e+12", "log10_rate_constant_per_s": {"rev-vdW-DF2": [12.9, 13.0, 13.0], "r²SCAN+rVV10": [13.0, 13.1, 13.1], "optB88-vdW": [12.7, 12.8, 12.8], "RPBE": [12.9, 12.9, 12.9], "range": [0.3, 0.3, 0.3], "range_without_RPBE": [0.3, 0.3, 0.3]}}, "backward": {"rev-vdW-DF2_zero_point_change_to_the_top_eV": -0.07, "rev-vdW-DF2_prefactor_over_the_top_at_300_°C_per_s": "3.8e+13", "log10_rate_constant_per_s": {"rev-vdW-DF2": [2.7, 4.7, 6.1], "r²SCAN+rVV10": [1.5, 3.8, 5.4], "optB88-vdW": [2.7, 4.7, 6.1], "RPBE": [3.3, 5.2, 6.5], "range": [1.8, 1.4, 1.1], "range_without_RPBE": [1.2, 0.9, 0.7]}}, "from_the_gas": {"about": "Of an ideal gas that is trapped at every collision, and then either leaves or takes this step, on 15 sites a nm².", "collisions_per_site_and_s_at_10_Pa": [57000.0, 52000.0, 48000.0], "log10_chance_per_collision": {"rev-vdW-DF2": [0.0, 0.0, 0.0], "r²SCAN+rVV10": [0.0, 0.0, 0.0], "optB88-vdW": [0.0, 0.0, -0.1], "RPBE": [-0.2, -0.3, -0.4], "range": [0.2, 0.3, 0.4], "range_without_RPBE": [0.0, 0.0, 0.1]}}}, "in_rev-vdW-DF2": {"apart": {"H2*": "H to 1 Mo (×2)", "H*": "H to 3 Mo"}, "along_the_path": {"before": {"eV_against_the_top_on_the_structures_mesh": -0.05, "parting_H1–H2_Å": 0.87, "bonded": "H to 1 Mo (×2)"}, "top": {"eV_against_the_top_on_the_structures_mesh": 0.0, "parting_H1–H2_Å": 1.02, "bonded": "H to 1 Mo (×2)"}, "after": {"eV_against_the_top_on_the_structures_mesh": -1.14, "parting_H1–H2_Å": 3.15, "bonded": "H to 3 Mo (×2)"}}, "at_the_top": {"bonds_to_the_slab_Å": {"H1–Mo(s)": [1.83], "H2–Mo(s)": [1.83]}, "bader_charge_e": -0.3, "bader_charges_e": {"H1": -0.15, "H2": -0.15}, "work_function_eV": {"clean": 4.84, "with_it": 4.77}, "d_band_centre_of_the_bonded_atoms_when_clean_eV": -0.21, "largest_move_of_a_slab_atom_Å": 0.08, "wavenumbers_cm-1": "636i 186 408 417 1648 1682", "structure_Å": "H1 0.00 0.00 1.73; H2 0.82 -0.61 1.72; Mo(s) 0.70 0.13 0.05"}}, "doubts": ["Some of these results are doubtful; see the notes after them."], "notes_on_the_results": {"doubts": ["On PET-MAD the molecule broke as it landed in 17 of 40 tries, so it probably also has a faster way to split than this one."]}, "run_times": ["a search for a fragment's poses with the learned potential PET-MAD (66 atoms): 113 s on 16 vCPUs (AMD EPYC).", "a search for a step's saddles with the learned potential PET-MAD (66 atoms): 154 s on 16 vCPUs (AMD EPYC).", "rev-vdW-DF2 search for a saddle and its ends in our DFT code, with the learned potential PET-MAD choosing the steps, 2 runs (66 atoms): 320 to 322 s each on 16 vCPUs (AMD EPYC).", "rev-vdW-DF2 relaxation of a slab in our DFT code (64 atoms): 29 s on 16 vCPUs (AMD EPYC).", "rev-vdW-DF2 single point on a slab in our DFT code, with a search for lower electronic states, 3 runs (64 to 66 atoms): 19 to 274 s each on 16 vCPUs (AMD EPYC).", "r²SCAN+rVV10 single point on a slab in our DFT code, with a search for lower electronic states, 2 runs (64 to 66 atoms): 115 to 123 s each on 16 vCPUs (AMD EPYC).", "optB88-vdW single point on a slab in our DFT code, with a search for lower electronic states, 2 runs (64 to 66 atoms): 37 s each on 16 vCPUs (AMD EPYC).", "RPBE single point on a slab in our DFT code, with a search for lower electronic states, 2 runs (64 to 66 atoms): 29 to 32 s each on 16 vCPUs (AMD EPYC).", "searches for saddles and their ends with a learned potential, and not DFT (66 atoms): 10 s on one shared H100.", "rev-vdW-DF2 force constants of an adsorbate by finite differences in our DFT code (66 atoms): 124 s on 16 vCPUs (AMD EPYC)."]}